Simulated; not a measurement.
{"formula": "LaAs2", "space_group": "P2_1/c", "property": "point defect", "of": {"defect": "Si on As's site", "site": ["As", "4e", 0.284, 0.6228, 0.4506]}, "method": {"name": "HSE06 supercell at one k-point, with the atoms held where r²SCAN+rVV10 left them after a search in PBEsol, and corrected for its size", "program": "VASP 6.6.1, with our DFT code for the band gap and the permittivities, our DFT code for the step to the valence-band top, and pydefect 0.10.1 for the correction", "known_error": "Only two deep acceptors' levels were checked, which were 0.06 and 0.13 eV deeper than measured. Any check of this hybrid's levels against measurement, here or in the notes, used r²SCAN's step from the supercell's highest filled level to the valence-band top. None was repeated with the hybrid's own step, which is used here. That step is calculated in our DFT code, and is taken to be the same in VASP."}, "notes": ["Charges from +1 to −1 were calculated, in a supercell of 48 atoms whose images lie 11.0 Å apart. There, at one mean-value k-point, away from Γ, VASP relaxed eleven defect structures with PBEsol, and then, with r²SCAN+rVV10, the best at each charge that the defect held. A relaxation stops, often at its first step in the second functional, once it is predicted to gain under 4 meV more in the first or 8 meV in the second, and that gain is counted. One that runs out of steps may have up to 50 meV left. The size correction (after Kumagai and Oba) uses a static permittivity of 19 to 27 by axis. Of two sites it is on the one that is lowest at a charge of −1, by 0.51 eV in PBEsol. Its other charges were started only there, and on another site its levels may differ.", "Only the nearest neighbours are listed, so longer bonds may be left out."], "caution": "Some of these results are doubtful; see the notes after them.", "structure": {"cell": {"a": 4.24, "b": 6.935, "c": 10.683, "beta": 106.6}, "sites": [["La", "4e", 0.0877, 0.1847, 0.361], ["As", "4e", 0.284, 0.6228, 0.4506], ["As", "4e", 0.4649, 0.15, 0.6704]], "relaxed_in": "r²SCAN+rVV10", "starting_structure": "a calculated one from the Materials Project"}, "values": {"host_band_gap_eV": 0.4, "stable_charges": [0, -1], "transition_levels": [{"charges": "0/-1", "above_valence_band_eV": 0.16, "below_conduction_band_eV": 0.24}]}, "ground_state": {"method": "r²SCAN+rVV10", "program": "our DFT code", "energy_above_hull_meV_per_atom": 0, "magnetic_order": "none"}, "notes_on_the_results": {"notes": ["VASP then ran HSE06 on three of the defect's structures and on the perfect cell, with the atoms held. Those are the states that were stable in r²SCAN or might become so, and the hybrid hasn't tested any other charge. The valence-band top is the perfect cell's highest level, moved by HSE06's own step from its k-point to the true top, and the gap of 0.4 eV is HSE06's by our DFT code. The step from the perfect cell's highest filled level to the valence-band top is 0.55 eV, by two HSE06 runs in our DFT code on r²SCAN+rVV10's structures: the perfect supercell at its one k-point, and the crystal's own cell on a k-mesh. Having only one k-point shifts that level, usually downwards through the exact exchange, and counting the step from it cancels that error.", "As the Fermi level rises through the gap, the defect's charge goes from 0 to −1. (0/−1) lies 0.16 eV above the valence-band top and 0.24 eV below the conduction-band bottom. No positive state was found to be stable in the gap (though the crossing (+1/0) lies only 0.02 eV inside the valence band).", "Counting from the valence-band top, the study from r²SCAN+rVV10's energies, in the same gap, has (0/−1) at 0.18 eV.", "At a charge of −1, it has 2 As at 2.44 Å, where As had 2 As at 2.46 to 2.50 Å. At a charge of 0, with one unpaired electron and 31% of the atoms' spin on one Si, it has 2 As at 2.38 to 2.42 Å, where As had 2 As at 2.46 to 2.50 Å.", "Much of the conduction-band bottom lies on La, whose 4f levels r²SCAN+rVV10 misplaces, so the defect's levels are less sure than usual.", "The remaining notes are on the crystal's structure and ground state.", "In r²SCAN+rVV10, a gap as narrow as this crystal's is often half the real one, or less."]}, "run_times": {"this_property": ["Our DFT code, r²SCAN single point, 2 runs (12 atoms): 11 s (36 k-points) and 24 s (126 k-points) on 4 vCPUs (AMD EPYC).", "Our DFT code, r²SCAN single point with band energies, 2 runs (12 atoms, 72 k-points): 12 s (bands at 47 k-points) and 20 s (bands at 157 k-points) on 16 vCPUs (AMD EPYC).", "Our DFT code, r²SCAN single point with band energies (12 atoms, 72 k-points, bands at 10 k-points): 15 s on 4 vCPUs (AMD EPYC).", "Our DFT code, HSE06 single point with band energies (12 atoms, 48 k-points, bands at 7 k-points): 5.4 min on 16 vCPUs (Intel Xeon).", "Our DFT code, r²SCAN single point with band energies (12 atoms, 72 k-points, bands at 4 k-points): 26 s on 4 vCPUs (Intel Xeon).", "Our DFT code, r²SCAN DFPT Γ-point phonons, permittivity and Born charges with their ground state (12 atoms, 72 k-points, further k-points of its own for the field's response): 2.4 min on 16 vCPUs (Intel Xeon).", "pydefect, finite-size charge corrections, 12 runs: 2 s each on 4 vCPUs (AMD EPYC), summing to 24 s.", "Our DFT code, HSE06 single point of the perfect supercell for the step to the valence-band top (48 atoms, 1 k-point): 14 s on 16 vCPUs (Intel Xeon).", "Our DFT code, HSE06 single point with band edges for the step to the valence-band top (12 atoms, 72 k-points): 28 s on 16 vCPUs (Intel Xeon).", "Its runs, timed or not, include those on the perfect crystal, and the semilocal search for the defect's structures."]}}